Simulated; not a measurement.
{"material": "amorphous SiO₂/largely crystalline HfO₂ with an oxide layer of 50% Nd and 50% P", "family": "dipole layers between amorphous silica and largely crystalline hafnia", "design": {"dopant": "Nd", "codopant": "P", "share": 50}, "added_cations_1e14_per_cm2": {"Nd": 3.63, "P": 3.63}, "method": "Learned potentials made this structure. NEP89 quenched the two films, and PET-MAD relaxed them, and then, with every mass set to 25 u, melted the middle of the stack at 5000 K, held it at 3200 K for 4.5 ps, cooled it to 1400 K in 9 ps and then to 100 K, and relaxed it. r²SCAN in our DFT code at 500 eV (PAW, Γ point, dipole correction) then relaxed it for up to 12 steps, towards 0.12 eV/Å. Atoms tagged 0 stayed where the potentials put them, and those tagged 2 moved as one body. The undoped stacks' and crystalline oxides' values were calculated beforehand in our DFT code, with the same PAW files. A threshold shift is the vacuum step of a blank, which is the same stack with a layer of HfO₂, less this stack's. The learned potential is poor for open 4f shells, so it melted La in place of Nd, and only the DFT relaxation tells the two apart. There Nd is trivalent, with its 4f electrons held in the core, so their levels are left out of the gap. In trials with P alone, no chain of bonds joined the silica to the hafnia in 3 of 16 cells. The shift of such a cell is that of two separate faces with the oxide between them, and not of a bonded gate stack.", "check_against_measurements": "This method missed its check: for six elements, differences between mean shifts were 0.32 V off, where 0.25 was allowed and predicting no change gives 0.44. That supports a large change's direction, and not its size. The other quantities are unchecked. No measured shift was compared for Nd. No measured shift was compared for P.", "limits": "There is no silicon channel, gate metal or fixed charge, and the layer was put at the interface by hand. The potentials have no explicit long-range electrostatics. PET-MAD's energies favour large dipoles more than r²SCAN's do, so it probably exaggerates differences between layers. The slab's free faces can set its gap. The melt's height is fixed by an assumed volume for each oxide, which the added thickness mostly repeats.", "note": "This is one small glass. Its step scatters from glass to glass by 0.6 to 1.2 V, depending on the layer, so only the mean of many is a prediction. A state's shares are as our DFT code divides it among the atoms, and another division would give other shares.", "caution": "Some of these results are doubtful; see the notes after them.", "zero_of_the_shifts": "The blank only adds HfO₂ to HfO₂, which should shift nothing, yet its vacuum step lies 0.26 ± 0.05 V from that of the stack with no layer, for an unknown cause. So the zero of these shifts is unsure by about that much, and those from the blank were mostly more negative than the measured ones.", "threshold_shift_of_all_cells_V": {"mean": -0.519, "standard_error": 0.081, "cells": 128, "mean_from_the_stack_with_no_layer": -0.254}, "r2SCAN": {"vacuum_step_hafnia_less_silica_eV": -0.649, "slab_gap_eV": 4.243, "highest_filled_state_shares": {"O": 0.95, "Si": 0.02, "Hf": 0.0, "Nd": 0.02, "P": 0.0}, "lowest_empty_state_shares": {"O": 0.41, "Si": 0.01, "Hf": 0.58, "Nd": 0.01, "P": 0.0}, "threshold_shift_V": -0.72, "largest_force_left_eV_per_angstrom": 1.156, "dopants": {"Nd": {"effective_coordination_number": 5.16, "oxygen_bond_angstrom": 2.375, "share_of_its_oxygens_on_Si": 0.33, "share_of_its_oxygens_on_Hf": 0.56}, "P": {"effective_coordination_number": 3.9, "oxygen_bond_angstrom": 1.544, "share_of_its_oxygens_on_Si": 0.2, "share_of_its_oxygens_on_Hf": 0.53}}, "Si_O_Si_bridges": 44, "oxygens_on_one_Si": 8, "O_O_bonds": 0}, "structure_from_the_learned_potentials": {"cell_angstrom": [10.5, 10.5, 30.0], "elements": "O O Si O O O O Si Si O O Si O O O Si O O Si Si Si O O Si O O O Si O O Si Si O O O O O Si Si O O O Si Si O O Si O O Si O O O O O O O O O Si O Si Si O O O O Si Si O O Si Hf O O O Hf Hf O O O Hf O Hf O Hf Hf O O Hf Hf O O O O Hf O O O O Hf Hf O Hf Hf O O O O O O O O O Hf Hf Hf Hf O O O O O Hf O O Hf O O O O Hf O O O Hf Hf O O O Hf O O O O Nd O O O P Nd O Nd O P P O O O O O P Nd O O O O O", "tags": "100010111010110001101101111100110011101101010001000101011110010100001000112212121111212222222122211212122112112211121222122111111112122211221221111111111111111111111111", "positions_angstrom": [[9.698, 1.742, 11.328], [0.514, 7.755, 8.113], [7.578, 5.099, 6.151], [5.448, 2.96, 7.506], [7.471, 9.8, 10.768], [6.96, 9.418, 5.934], [9.773, 4.346, 11.662], [9.08, 4.562, 10.193], [2.467, 0.674, 9.427], [1.35, 4.02, 5.567], [10.292, 5.741, 14.136], [0.034, 3.964, 6.551], [1.201, 1.682, 9.42], [4.946, 10.06, 10.577], [3.249, 5.728, 5.797], [6.077, 6.374, 8.405], [7.47, 6.648, 5.578], [9.675, 5.985, 9.677], [10.122, 1.867, 9.753], [3.808, 7.034, 6.561], [6.129, 3.253, 10.603], [7.49, 4.158, 10.352], [5.039, 7.69, 5.732], [9.498, 2.951, 12.407], [1.72, 6.082, 12.248], [6.492, 1.725, 10.35], [4.809, 3.751, 9.774], [6.715, 4.127, 13.172], [6.71, 7.757, 7.838], [0.316, 5.029, 7.743], [6.38, 0.17, 9.927], [3.639, 9.766, 11.522], [4.504, 6.445, 7.935], [2.979, 3.756, 7.638], [8.063, 3.115, 13.126], [2.572, 0.358, 11.004], [9.66, 3.345, 9.295], [4.164, 3.02, 8.462], [1.36, 5.714, 13.789], [6.783, 10.387, 13.311], [4.05, 3.232, 5.314], [1.931, 6.292, 9.718], [5.555, 2.891, 5.899], [7.303, 9.204, 12.337], [9.461, 0.794, 8.745], [3.743, 1.508, 8.871], [9.966, 0.881, 7.216], [6.075, 8.066, 12.138], [0.534, 10.145, 6.903], [2.902, 4.169, 6.047], [2.411, 9.718, 8.642], [6.265, 6.434, 10.002], [6.595, 4.036, 5.387], [6.395, 4.007, 14.716], [0.008, 2.388, 6.939], [8.622, 8.536, 13.015], [6.7, 5.638, 12.571], [4.223, 6.143, 11.476], [2.964, 8.31, 11.301], [0.559, 6.25, 8.754], [9.084, 4.483, 5.986], [5.806, 6.584, 11.556], [1.488, 8.949, 7.557], [5.698, 3.342, 12.174], [8.576, 0.774, 6.406], [6.12, 1.372, 5.724], [6.996, 5.216, 7.687], [7.029, 0.372, 6.66], [2.716, 6.696, 11.138], [2.605, 8.134, 6.671], [6.599, 0.377, 8.284], [6.583, 7.89, 6.214], [5.763, 4.172, 16.69], [2.412, 7.053, 19.718], [6.52, 5.55, 24.678], [1.601, 0.302, 22.872], [7.057, 2.197, 19.181], [2.712, 9.049, 23.153], [8.388, 5.509, 21.104], [9.378, 3.8, 22.673], [8.342, 3.787, 19.051], [4.31, 3.704, 20.186], [5.557, 2.17, 20.752], [9.606, 3.754, 20.55], [4.078, 2.052, 24.642], [4.04, 1.059, 17.277], [0.126, 0.298, 24.259], [4.131, 0.303, 22.678], [9.327, 2.052, 24.633], [2.715, 2.052, 23.162], [7.962, 5.549, 23.15], [9.325, 5.554, 24.629], [6.522, 9.045, 24.678], [0.061, 8.76, 20.408], [1.269, 2.05, 24.686], [5.377, 0.296, 24.262], [4.129, 3.799, 22.678], [2.961, 0.221, 18.96], [2.968, 2.005, 21.02], [6.848, 3.797, 22.871], [4.426, 7.562, 20.4], [5.376, 7.297, 24.256], [0.207, 2.022, 20.976], [5.376, 3.798, 24.263], [7.964, 2.049, 23.155], [4.819, 8.008, 18.427], [1.622, 5.567, 17.893], [1.599, 3.8, 22.872], [8.231, 2.044, 20.928], [0.412, 0.354, 19.061], [9.376, 7.298, 22.666], [6.848, 0.298, 22.868], [5.632, 9.26, 20.418], [7.949, 7.403, 18.859], [1.578, 1.985, 19.465], [0.124, 3.8, 24.261], [6.374, 9.394, 18.33], [2.712, 5.551, 23.156], [1.268, 5.552, 24.68], [9.38, 0.303, 22.671], [2.315, 4.609, 20.232], [4.126, 7.297, 22.672], [6.521, 2.046, 24.682], [4.397, 0.41, 20.588], [3.307, 2.665, 18.498], [0.293, 3.359, 18.797], [9.414, 0.223, 20.501], [8.212, 9.047, 21.096], [4.837, 2.391, 16.104], [4.812, 5.642, 20.481], [3.103, 0.048, 15.636], [0.123, 7.299, 24.253], [0.193, 5.829, 20.009], [1.595, 7.3, 22.861], [4.078, 9.048, 24.628], [7.962, 9.048, 23.148], [9.136, 7.314, 20.59], [5.444, 0.755, 18.767], [6.846, 7.299, 22.86], [1.27, 9.046, 24.678], [1.632, 9.158, 19.25], [9.328, 9.05, 24.623], [4.077, 5.552, 24.633], [4.31, 5.339, 16.529], [3.61, 10.144, 13.188], [9.497, 4.027, 17.048], [7.561, 2.532, 16.948], [1.968, 4.143, 14.028], [5.68, 3.672, 18.669], [7.986, 7.004, 17.336], [3.201, 7.217, 16.668], [1.491, 8.522, 17.466], [6.653, 1.238, 15.078], [0.032, 2.599, 13.615], [1.638, 5.713, 19.387], [2.509, 0.093, 14.236], [3.049, 9.143, 20.972], [9.407, 6.786, 16.81], [5.618, 10.273, 16.63], [0.971, 2.71, 15.896], [1.974, 6.883, 14.706], [1.323, 2.807, 14.455], [10.054, 7.983, 14.666], [2.325, 1.693, 13.938], [7.332, 8.25, 16.715], [1.209, 9.877, 14.089], [7.962, 0.242, 18.993], [7.27, 5.664, 17.084]]}, "structure_after_r2SCAN": {"cell_angstrom": [10.5, 10.5, 30.0], "elements": "O O Si O O O O Si Si O O Si O O O Si O O Si Si Si O O Si O O O Si O O Si Si O O O O O Si Si O O O Si Si O O Si O O Si O O O O O O O O O Si O Si Si O O O O Si Si O O Si Hf O O O Hf Hf O O O Hf O Hf O Hf Hf O O Hf Hf O O O O Hf O O O O Hf Hf O Hf Hf O O O O O O O O O Hf Hf Hf Hf O O O O O Hf O O Hf O O O O Hf O O O Hf Hf O O O Hf O O O O Nd O O O P Nd O Nd O P P O O O O O P Nd O O O O O", "tags": "100010111010110001101101111100110011101101010001000101011110010100001000112212121111212222222122211212122112112211121222122111111112122211221221111111111111111111111111", "positions_angstrom": [[9.808, 1.72, 11.36], [0.514, 7.755, 8.113], [7.578, 5.099, 6.151], [5.448, 2.96, 7.506], [7.5, 9.742, 10.674], [6.96, 9.418, 5.934], [9.831, 4.308, 11.659], [9.104, 4.539, 10.205], [2.468, 0.675, 9.404], [1.35, 4.02, 5.567], [10.175, 5.54, 14.231], [0.034, 3.964, 6.551], [1.213, 1.686, 9.394], [4.943, 9.967, 10.422], [3.249, 5.728, 5.797], [6.077, 6.374, 8.405], [7.47, 6.648, 5.578], [9.685, 5.968, 9.687], [10.144, 1.85, 9.76], [3.808, 7.034, 6.561], [6.14, 3.225, 10.602], [7.51, 4.123, 10.352], [5.039, 7.69, 5.732], [9.569, 2.923, 12.436], [1.616, 5.97, 12.106], [6.435, 1.679, 10.394], [4.82, 3.736, 9.779], [6.838, 4.27, 13.022], [6.71, 7.757, 7.838], [0.316, 5.029, 7.743], [6.391, 0.128, 9.905], [3.656, 9.666, 11.379], [4.504, 6.445, 7.935], [2.979, 3.756, 7.638], [8.084, 3.127, 13.05], [2.605, 0.317, 10.952], [9.665, 3.32, 9.301], [4.164, 3.02, 8.462], [1.182, 5.685, 13.656], [6.852, 10.48, 13.103], [4.05, 3.232, 5.314], [1.957, 6.233, 9.641], [5.555, 2.891, 5.899], [7.339, 9.21, 12.271], [9.461, 0.794, 8.745], [3.743, 1.508, 8.871], [9.966, 0.881, 7.216], [6.021, 8.132, 12.094], [0.534, 10.145, 6.903], [2.902, 4.169, 6.047], [2.411, 9.718, 8.642], [6.239, 6.442, 9.98], [6.595, 4.036, 5.387], [6.621, 4.339, 14.583], [0.008, 2.388, 6.939], [8.629, 8.495, 12.91], [6.804, 5.74, 12.399], [4.21, 6.136, 11.495], [2.927, 8.242, 11.147], [0.559, 6.25, 8.754], [9.084, 4.483, 5.986], [5.774, 6.656, 11.513], [1.488, 8.949, 7.557], [5.741, 3.398, 12.191], [8.576, 0.774, 6.406], [6.12, 1.372, 5.724], [6.996, 5.216, 7.687], [7.029, 0.372, 6.66], [2.686, 6.624, 11.091], [2.605, 8.134, 6.671], [6.599, 0.377, 8.284], [6.583, 7.89, 6.214], [5.127, 4.618, 16.054], [1.961, 7.523, 18.854], [6.052, 5.998, 23.912], [1.133, 0.75, 22.106], [6.621, 2.626, 18.444], [2.244, 9.497, 22.387], [7.946, 5.956, 20.345], [8.909, 4.248, 21.907], [7.832, 4.298, 18.309], [3.835, 4.116, 19.508], [5.074, 2.593, 20.064], [9.139, 4.225, 19.758], [3.609, 2.5, 23.876], [3.597, 1.494, 16.576], [-0.343, 0.746, 23.493], [3.663, 0.75, 21.912], [8.858, 2.499, 23.867], [2.246, 2.5, 22.396], [7.494, 5.997, 22.384], [8.856, 6.002, 23.863], [6.053, 9.493, 23.912], [-0.392, 9.221, 19.624], [0.8, 2.498, 23.92], [4.908, 0.744, 23.496], [3.66, 4.247, 21.912], [2.457, 0.636, 18.151], [2.456, 2.438, 20.25], [6.379, 4.245, 22.105], [3.941, 8.028, 19.704], [4.907, 7.745, 23.49], [-0.238, 2.481, 20.152], [4.907, 4.246, 23.497], [7.495, 2.497, 22.389], [4.371, 8.455, 17.724], [1.288, 5.933, 17.149], [1.13, 4.248, 22.106], [7.792, 2.509, 20.166], [-0.085, 0.792, 18.242], [8.907, 7.746, 21.9], [6.38, 0.746, 22.102], [5.143, 9.71, 19.737], [7.323, 7.886, 18.256], [1.085, 2.446, 18.609], [-0.345, 4.248, 23.495], [5.948, 9.837, 17.689], [2.244, 5.999, 22.39], [0.799, 6.0, 23.914], [8.911, 0.751, 21.905], [1.82, 5.091, 19.547], [3.658, 7.745, 21.906], [6.052, 2.494, 23.916], [3.882, 0.867, 19.843], [2.914, 3.132, 17.84], [-0.206, 3.824, 17.961], [8.973, 0.664, 19.752], [7.773, 9.49, 20.352], [4.435, 2.794, 15.348], [4.289, 6.097, 19.73], [2.78, -0.04, 15.303], [-0.345, 7.747, 23.487], [-0.27, 6.315, 19.185], [1.126, 7.748, 22.095], [3.61, 9.495, 23.862], [7.494, 9.496, 22.382], [8.692, 7.762, 19.847], [4.971, 1.205, 18.087], [6.378, 7.747, 22.094], [0.801, 9.494, 23.912], [1.086, 9.603, 18.376], [8.859, 9.498, 23.857], [3.608, 6.0, 23.867], [3.753, 5.727, 15.434], [3.607, 10.02, 13.022], [8.868, 4.421, 16.266], [7.288, 2.634, 16.45], [1.925, 4.134, 13.852], [5.227, 4.116, 17.973], [7.366, 7.391, 16.764], [2.812, 7.585, 16.248], [0.728, 8.815, 16.618], [6.339, 1.59, 14.575], [-0.043, 2.604, 13.792], [1.183, 6.148, 18.633], [2.366, 0.04, 13.847], [2.521, 9.587, 20.186], [8.781, 6.94, 16.373], [5.258, 10.724, 15.99], [1.55, 2.427, 15.772], [1.654, 7.067, 14.335], [1.46, 2.738, 14.302], [10.08, 8.115, 14.654], [2.29, 1.652, 13.482], [6.959, 8.686, 16.067], [1.059, 9.89, 13.554], [7.496, 0.628, 18.332], [6.464, 6.196, 16.534]]}, "notes_on_the_results": {"known_limit": "Where our DFT code holds a lanthanide's 4f shell in the core, it uses pslibrary's PAW files with an added f projector. That projector was set by agreement with VASP, so a repeat in VASP isn't wholly independent. "}, "run_times": ["melt and quench of 2 cells with the learned potential PET-MAD, 64 runs (168 atoms): 2,090 to 5,038 s each on 4 vCPUs (AMD EPYC, Intel Xeon).", "r²SCAN relaxation in our DFT code, 128 runs (168 atoms): 156 to 801 s each on 16 vCPUs (AMD EPYC, Intel Xeon).", "HSE06 single point in our DFT code, 4 runs (168 atoms): 459 to 855 s each on 16 vCPUs (AMD EPYC, Intel Xeon)."]}